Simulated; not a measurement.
{"formula": "C19H20INO3", "space_group": "P1", "property": "electric field gradients and quadrupole couplings", "method": {"name": "r²SCAN+rVV10", "program": "dft", "known_error": "In our tests on 74 crystals, 83 quadrupole couplings of various elements lay typically 10% from the measured ones, and within 25% four times in five, though small ones can be far off."}, "notes": ["The gradients are for atoms at rest. Vzz is the tensor's principal value of largest size. A coupling is the size of eQVzz/h, for the isotope's tabulated quadrupole moment Q (Stone, IAEA, INDC(NDS)-0833, 2021). A site's number counts its element's sites in the structure's order.", "Spin–orbit coupling is left out, which can move the gradients at and beside I. In our tests it moved some heavy elements' by next to nothing, and Bi's in Bi₂Se₃ by over half.", "Our tests had no ²H, and no ¹⁴N in a molecule. Where water or a CH₃, NH₃ or NH₄ group turns, a measured coupling is an average, and can be far smaller."], "caution": "Some of these results are doubtful; see the notes after them.", "values": {"sites": {"C1": {"Vzz_1e21_V_per_m2": 2.2, "asymmetry": 0.06}, "C2": {"Vzz_1e21_V_per_m2": 2.51, "asymmetry": 0.29}, "C3": {"Vzz_1e21_V_per_m2": -2.95, "asymmetry": 0.1}, "C4": {"Vzz_1e21_V_per_m2": 2.17, "asymmetry": 0.36}, "C5": {"Vzz_1e21_V_per_m2": 3.81, "asymmetry": 0.21}, "C6": {"Vzz_1e21_V_per_m2": -2.94, "asymmetry": 0.22}, "C7": {"Vzz_1e21_V_per_m2": -3.22, "asymmetry": 0.3}, "C8": {"Vzz_1e21_V_per_m2": 3.97, "asymmetry": 0.18}, "C9": {"Vzz_1e21_V_per_m2": 2.57, "asymmetry": 0.53}, "C10": {"Vzz_1e21_V_per_m2": -3.15, "asymmetry": 0.73}, "C11": {"Vzz_1e21_V_per_m2": 4.56, "asymmetry": 0.1}, "C12": {"Vzz_1e21_V_per_m2": 1.64, "asymmetry": 0.98}, "C13": {"Vzz_1e21_V_per_m2": 4.13, "asymmetry": 0.17}, "C14": {"Vzz_1e21_V_per_m2": 3.12, "asymmetry": 0.08}, "C15": {"Vzz_1e21_V_per_m2": 3.73, "asymmetry": 0.12}, "C16": {"Vzz_1e21_V_per_m2": 2.95, "asymmetry": 0.33}, "C17": {"Vzz_1e21_V_per_m2": 2.24, "asymmetry": 0.28}, "C18": {"Vzz_1e21_V_per_m2": 2.44, "asymmetry": 0.45}, "C19": {"Vzz_1e21_V_per_m2": 2.68, "asymmetry": 0.06}, "H1": {"Vzz_1e21_V_per_m2": 3.78, "asymmetry": 0.11, "isotope": "2H", "quadrupole_coupling_size_MHz": 0.261, "highest_NQR_line_MHz": 0.203}, "H2": {"Vzz_1e21_V_per_m2": 2.81, "asymmetry": 0.05, "isotope": "2H", "quadrupole_coupling_size_MHz": 0.194, "highest_NQR_line_MHz": 0.148}, "H3": {"Vzz_1e21_V_per_m2": 2.8, "asymmetry": 0.09, "isotope": "2H", "quadrupole_coupling_size_MHz": 0.193, "highest_NQR_line_MHz": 0.149}, "H4": {"Vzz_1e21_V_per_m2": 2.7, "asymmetry": 0.08, "isotope": "2H", "quadrupole_coupling_size_MHz": 0.187, "highest_NQR_line_MHz": 0.144}, "H5": {"Vzz_1e21_V_per_m2": 2.78, "asymmetry": 0.08, "isotope": "2H", "quadrupole_coupling_size_MHz": 0.192, "highest_NQR_line_MHz": 0.148}, "H6": {"Vzz_1e21_V_per_m2": 2.86, "asymmetry": 0.17, "isotope": "2H", "quadrupole_coupling_size_MHz": 0.197, "highest_NQR_line_MHz": 0.156}, "H7": {"Vzz_1e21_V_per_m2": 3.76, "asymmetry": 0.12, "isotope": "2H", "quadrupole_coupling_size_MHz": 0.26, "highest_NQR_line_MHz": 0.202}, "H8": {"Vzz_1e21_V_per_m2": 2.73, "asymmetry": 0.09, "isotope": "2H", "quadrupole_coupling_size_MHz": 0.189, "highest_NQR_line_MHz": 0.146}, "H9": {"Vzz_1e21_V_per_m2": 2.77, "asymmetry": 0.08, "isotope": "2H", "quadrupole_coupling_size_MHz": 0.191, "highest_NQR_line_MHz": 0.147}, "H10": {"Vzz_1e21_V_per_m2": 2.81, "asymmetry": 0.09, "isotope": "2H", "quadrupole_coupling_size_MHz": 0.194, "highest_NQR_line_MHz": 0.15}, "H11": {"Vzz_1e21_V_per_m2": 2.65, "asymmetry": 0.09, "isotope": "2H", "quadrupole_coupling_size_MHz": 0.183, "highest_NQR_line_MHz": 0.141}, "H12": {"Vzz_1e21_V_per_m2": 2.85, "asymmetry": 0.11, "isotope": "2H", "quadrupole_coupling_size_MHz": 0.197, "highest_NQR_line_MHz": 0.153}, "H13": {"Vzz_1e21_V_per_m2": 2.89, "asymmetry": 0.06, "isotope": "2H", "quadrupole_coupling_size_MHz": 0.2, "highest_NQR_line_MHz": 0.153}, "H14": {"Vzz_1e21_V_per_m2": 2.76, "asymmetry": 0.11, "isotope": "2H", "quadrupole_coupling_size_MHz": 0.191, "highest_NQR_line_MHz": 0.148}, "H15": {"Vzz_1e21_V_per_m2": 2.76, "asymmetry": 0.04, "isotope": "2H", "quadrupole_coupling_size_MHz": 0.191, "highest_NQR_line_MHz": 0.145}, "H16": {"Vzz_1e21_V_per_m2": 2.72, "asymmetry": 0.08, "isotope": "2H", "quadrupole_coupling_size_MHz": 0.188, "highest_NQR_line_MHz": 0.145}, "H17": {"Vzz_1e21_V_per_m2": 2.9, "asymmetry": 0.07, "isotope": "2H", "quadrupole_coupling_size_MHz": 0.201, "highest_NQR_line_MHz": 0.154}, "H18": {"Vzz_1e21_V_per_m2": 2.79, "asymmetry": 0.08, "isotope": "2H", "quadrupole_coupling_size_MHz": 0.193, "highest_NQR_line_MHz": 0.148}, "H19": {"Vzz_1e21_V_per_m2": 2.86, "asymmetry": 0.09, "isotope": "2H", "quadrupole_coupling_size_MHz": 0.198, "highest_NQR_line_MHz": 0.153}, "H20": {"Vzz_1e21_V_per_m2": 2.78, "asymmetry": 0.1, "isotope": "2H", "quadrupole_coupling_size_MHz": 0.192, "highest_NQR_line_MHz": 0.149}, "O1": {"Vzz_1e21_V_per_m2": -14.1, "asymmetry": 0.82, "isotope": "17O", "quadrupole_coupling_size_MHz": 8.73, "highest_NQR_line_MHz": 2.38}, "O2": {"Vzz_1e21_V_per_m2": 14.9, "asymmetry": 0.58, "isotope": "17O", "quadrupole_coupling_size_MHz": 9.22, "highest_NQR_line_MHz": 2.61}, "O3": {"Vzz_1e21_V_per_m2": 17.2, "asymmetry": 0.6, "isotope": "17O", "quadrupole_coupling_size_MHz": 10.6, "highest_NQR_line_MHz": 3.01}, "N": {"Vzz_1e21_V_per_m2": -5.02, "asymmetry": 0.05, "isotope": "14N", "quadrupole_coupling_size_MHz": 2.48, "highest_NQR_line_MHz": 1.89}, "I": {"Vzz_1e21_V_per_m2": 8.61, "asymmetry": 0.41, "Vzz_axis": "at 23° to the line to its nearest atom, an H", "isotope": "127I", "quadrupole_coupling_size_MHz": 143, "highest_NQR_line_MHz": 41.7}}}, "structure": {"cell": {"a": 6.199, "b": 8.166, "c": 9.17, "alpha": 67.25, "beta": 89.15, "gamma": 86.97}, "sites": [["C", "1a", 0, 0, 0], ["C", "1a", 0.0142, 0.4808, 0.1515], ["C", "1a", 0.0537, 0.5128, 0.9905], ["C", "1a", 0.1136, 0.0787, 0.6866], ["C", "1a", 0.1535, 0.5524, 0.2294], ["C", "1a", 0.1835, 0.092, 0.9421], ["C", "1a", 0.2414, 0.1321, 0.783], ["C", "1a", 0.283, 0.6119, 0.7581], ["C", "1a", 0.3215, 0.6487, 0.1513], ["C", "1a", 0.3656, 0.6764, 0.9915], ["C", "1a", 0.4972, 0.2583, 0.5799], ["C", "1a", 0.5411, 0.7796, 0.9083], ["C", "1a", 0.6873, 0.8442, 0.9787], ["C", "1a", 0.7019, 0.3176, 0.1475], ["C", "1a", 0.7359, 0.3574, 0.9862], ["C", "1a", 0.8381, 0.3813, 0.228], ["C", "1a", 0.8706, 0.9442, 0.9049], ["C", "1a", 0.9081, 0.4541, 0.9078], ["C", "1a", 0.9308, 0.9849, 0.747], ["H", "1a", 0.1049, 0.9423, 0.374], ["H", "1a", 0.1184, 0.5351, 0.3506], ["H", "1a", 0.1598, 0.1058, 0.5653], ["H", "1a", 0.1832, 0.7179, 0.6711], ["H", "1a", 0.2502, 0.4849, 0.7531], ["H", "1a", 0.2671, 0.0968, 0.142], ["H", "1a", 0.3573, 0.9297, 0.3825], ["H", "1a", 0.3787, 0.3442, 0.4933], ["H", "1a", 0.4523, 0.6334, 0.7315], ["H", "1a", 0.4243, 0.7065, 0.211], ["H", "1a", 0.53, 0.1363, 0.5589], ["H", "1a", 0.558, 0.8082, 0.7834], ["H", "1a", 0.5677, 0.2391, 0.207], ["H", "1a", 0.6446, 0.3283, 0.5697], ["H", "1a", 0.6259, 0.3098, 0.9224], ["H", "1a", 0.6728, 0.819, 0.1036], ["H", "1a", 0.8139, 0.3568, 0.3518], ["H", "1a", 0.839, 0.9404, 0.6708], ["H", "1a", 0.9259, 0.4848, 0.7827], ["H", "1a", 0.9543, 0.969, 0.1222], ["O", "1a", 0.2327, 0.0121, 0.3394], ["O", "1a", 0.3134, 0.1451, 0.0298], ["O", "1a", 0.4244, 0.22, 0.7371], ["N", "1a", 0.2348, 0.6028, 0.9179], ["I", "1a", 0.7424, 0.769, 0.4478]], "relaxed_in": "r²SCAN+rVV10", "starting_structure": "a measured one from the Crystallography Open Database"}, "ground_state": {"method": "r²SCAN+rVV10", "program": "dft", "energy_above_hull_meV_per_atom": 180, "magnetic_order": "none"}, "notes_on_the_results": {"notes": ["By Löwdin's projections, I's p orbital along the axis of Vzz holds 1.86 electrons, and the two across it 1.92 each on average. These counts move charge from anions to cations, so they compare only between sites with like neighbours, and to about 0.03 electron. In our tests an imbalance of under 0.2 electron followed the gradient poorly.", "Where the asymmetry is near 1, Vzz's sign and axis say little.", "The remaining notes are on the crystal's structure and ground state.", "In our tests on crystals of molecules, so narrow a gap in r²SCAN+rVV10 was typically 25 to 40% narrower than HSE06's, which may itself be too narrow."]}, "run_times": {"this_property": ["r²SCAN+rVV10 single point with electric field gradients (44 atoms, 96 k-points): 21 s on 16 vCPUs (AMD EPYC).", "r²SCAN+rVV10 single point (44 atoms, 96 k-points): 38 s on 16 vCPUs (AMD EPYC).", "Together these used 16 vCPU-minutes."]}}